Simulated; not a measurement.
{"step": "COH* → CO* + H*", "face": "NiAl(100)", "about": "Part of a network of reactions for the thermal atomic layer deposition of NiAl on itself. The slab was cut from the crystal at rev-vdW-DF2's lattice (a = 2.881 Å), and is 8.6 Å thick, with its lowest 57% of atoms held and Al outermost. In rev-vdW-DF2 its surface energy is 26% above that of the lowest face that was tried, (110), at chemical potentials midway between those of the film's equilibria with its two neighbouring solids. In rev-vdW-DF2's tests of this slab with Cl, CO and an adatom, a finer k-mesh than the energies' moved an energy of adsorption by up to 0.02 eV (1.4%), a wider cell (where the site was the same) by 0.007 eV (0.4%), and more held layers by 0.03 eV (1.9%), where the percentages are of those energies' mean size.", "method": "Plane-wave PAW DFT in our DFT code. rev-vdW-DF2 made the structures and vibrations, from starts that learned potentials proposed, and r²SCAN+rVV10, optB88-vdW and RPBE are single points on those structures. optB88-vdW is close kin to rev-vdW-DF2, so their agreement shows little, and RPBE has no dispersion, so it binds large fragments too weakly. A star marks what is adsorbed. Each fragment is alone in its cell on a clean face, where a film that grows is crowded and rough. Energies are electronic, with no zero-point energy unless they say so. The slab is Al48Ni36, with its lowest 48 atoms held, in a cell of 1.00 nm² by 25 Å, with a dipole correction. Its k-mesh is 2×2 shifted for structures and 3×3 shifted for energies, which are extrapolated from a Gaussian smearing of 0.2 eV. Each energy had a search for lower electronic states. rev-vdW-DF2's also tested for a magnet, and the other methods have spin only where it found one. Wavenumbers are with the slab held still, so by the reduced mass the stretch of a bond to one of its atoms is too low, by up to about half where that atom is much the lighter. Reactants and products are each at their lowest found, and apart, from runs that aren't among those timed here. Atoms count as bonded within 1.22 times the sum of their covalent radii plus 0.1 Å, and hollows of different stacking aren't told apart.", "search": "The learned potential PET-MAD began 18 scans and 40 guesses with the bonds half made, and refined the lowest, which it also tried at 24 other places. Another learned potential climbed from 32 copies of the lowest tops. DFT tried 1 of the lowest paths, and a lower one may exist. Moves between sites and conformers are taken to be faster than the step. One calculator jumped between all these structures, which is the likely cause of any warning on its trajectory's energy.", "known_errors": ["Against 15 barriers of small molecules on Ru, Rh, Ir and NiAl, derived from measurements (three are those of functionals that match molecular beams, one of them RPBE), the mean absolute error was 0.41 eV (46% of the mean size) in rev-vdW-DF2, 0.50 (55%) in r²SCAN+rVV10, 0.35 (39%) in optB88-vdW and 0.16 (18%) in RPBE. On average rev-vdW-DF2 put the 7 from the gas 0.56 eV (77%) too low, the 5 splittings on the surface 0.29 eV (31%) too low and the 3 recombinations 0.28 eV (22%) too high. In rev-vdW-DF2, 29 differences between them of over 0.2 eV (0.87 on average) were 58% off, and 86% had the right sign. So rev-vdW-DF2 missed our pass mark (0.2 eV and 25%, with differences under 50% off and 85% right in sign). RPBE met it. Trends between faces are barely tested. No measured case had a halogen, a precursor or a large ligand, or was on Mo or a silicide.", "A random 162 steps were searched again on PET-MAD alone, about three times as hard and from another seed. In rev-vdW-DF2 its top was over 0.1 eV lower (about 14% of a typical barrier) in 24, and that much higher in 11. Only 10 of the lower ones were converged saddles that lead to the products, and those were at most 0.5 eV lower.", "As a test of the program alone, VASP made r²SCAN+rVV10 single points on the same structures for 1099 steps of smaller fragments without spin. Its barriers differed from our DFT code's by a mean 0.004 eV (0.6% of their mean size), and by at most 0.03."], "outcome": "On the lowest proposed path DFT couldn't converge this step's saddle, so the barrier is only an estimate, which may be too high or too low. The top is no stationary point: DFT relaxed it with its reacting coordinates held where PET-MAD's path was highest, and with springs on any other bond within the adsorbate that was about to part. ", "reaction_energy_eV": {"rev-vdW-DF2": -1.31, "r²SCAN+rVV10": -1.49, "optB88-vdW": -1.39, "RPBE": -0.93, "range": "0.56 eV, 44% of their mean size (0.18 eV without RPBE)", "signs": "agree"}, "in_rev-vdW-DF2": {"apart": {"COH*": "C to 4 Al", "CO*": "C to 4 Al and 1 Ni; O to 2 Al", "H*": "H to 1 Al"}, "at_the_top": {"bonds_to_the_slab_Å": {"C1–Al(s)": [1.92, 1.97, 2.36], "C1–Ni(s)": [2.28], "O2–Al(s)": [1.91], "H3–Al(s)": [1.88]}, "own_bonds_Å": {"C1–O2": 1.44, "O2–H3": 1.25}, "bader_charge_e": -2.33, "bader_charges_e": {"C1": -1.15, "O2": -1.14, "H3": -0.04}, "work_function_eV": {"clean": 4.22, "with_it": 4.44}, "d_band_centre_of_the_bonded_atoms_when_clean_eV": -1.98, "largest_move_of_a_slab_atom_Å": 0.2, "wavenumbers_cm-1": "1399i 229 313 333 435 591 870 955 1237", "structure_Å": "C1 0.00 0.00 0.81; O2 0.38 1.15 1.57; H3 1.63 1.10 1.58; Ni(s) 0.46 0.30 -1.41; Al(s) 0.04 2.23 0.03; Al(s) -1.73 -0.16 -0.01; Al(s) 0.86 -1.64 0.12; Al(s) 2.64 0.66 0.06"}}, "run_times": ["a search for a fragment's poses with the learned potential PET-MAD (87 atoms): 178 s on 16 vCPUs (AMD EPYC).", "a search for a step's saddles with the learned potential PET-MAD (87 atoms): 1,694 s on 16 vCPUs (AMD EPYC).", "rev-vdW-DF2 search for a saddle and its ends in our DFT code, with the learned potential PET-MAD choosing the steps (87 atoms): 685 s on 16 vCPUs (AMD EPYC).", "rev-vdW-DF2 relaxation of a slab in our DFT code (84 atoms): 53 s on 16 vCPUs (Intel Xeon).", "rev-vdW-DF2 single point on a slab in our DFT code, with a search for lower electronic states, 3 runs (84 to 87 atoms): 25 to 516 s each on 16 vCPUs (AMD EPYC, Intel Xeon).", "r²SCAN+rVV10 single point on a slab in our DFT code, with a search for lower electronic states, 2 runs (84 to 87 atoms): 121 to 214 s each on 16 vCPUs (AMD EPYC, Intel Xeon).", "optB88-vdW single point on a slab in our DFT code, with a search for lower electronic states, 2 runs (84 to 87 atoms): 37 to 119 s each on 16 vCPUs (AMD EPYC, Intel Xeon).", "RPBE single point on a slab in our DFT code, with a search for lower electronic states, 2 runs (84 to 87 atoms): 47 to 58 s each on 16 vCPUs (AMD EPYC, Intel Xeon).", "searches for saddles and their ends with a learned potential, and not DFT (87 atoms): 19 s on one shared H100.", "rev-vdW-DF2 force constants of an adsorbate by finite differences in our DFT code (87 atoms): 188 s on 16 vCPUs (AMD EPYC)."]}